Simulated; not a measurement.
{"formula": "TiNi9Ga2", "space_group": "P4/mmm", "property": "Bader charges", "method": {"name": "r²SCAN, with Bader's analysis of the density", "program": "our DFT code", "known_error": "In our tests on over 100 crystals, our DFT code's and VASP's mean charges of an element differed by 0.01 e in the median, and by about 0.3 e at most, in perchlorates, where our DFT code's match a calculation with all the electrons."}, "notes": ["Sites are numbered by element in the order of the structure's list, and are given only where an element's atoms differ by 0.05 e or more.", "A Bader charge is not an oxidation state: in a salt it's usually smaller, and in an alloy it also counts how the atoms share the space.", "Our own script averages the atoms' charges, and gives any maximum of the density on a bond between two like atoms of a non-metal or metalloid to those atoms.", "Electrons between the atoms, as in an electride, count as an atom's unless the density has a maximum there."], "caution": "The crystal's structure or ground state is in some doubt; see the notes after the results.", "values": {"mean_charges_e": {"Ti": 1.45, "Ni": -0.26, "Ga": 0.45}, "charges_of_unlike_sites_e": {"Ni1": -0.46, "Ni2": -0.16, "Ni3": -0.15, "Ni4": -0.32}, "mean_basin_volumes_Å3": {"Ti": 8.8, "Ni": 11.5, "Ga": 11.0}}, "structure": {"cell": {"a": 3.557, "c": 10.587}, "sites": [["Ti", "1a", 0, 0, 0], ["Ni", "1c", 0.5, 0.5, 0], ["Ni", "2e", 0, 0.5, 0.5], ["Ni", "2h", 0.5, 0.5, 0.3349], ["Ni", "4i", 0, 0.5, 0.1685], ["Ga", "2g", 0, 0, 0.3353]], "relaxed_in": "r²SCAN", "starting_structure": "a calculated one from the Alexandria database"}, "ground_state": {"method": "r²SCAN", "program": "our DFT code", "energy_above_hull_meV_per_atom": 0, "magnetic_order": "ferromagnetic", "kind_of_order_is_decided_in_this_method": false}, "notes_on_the_results": {"notes": ["The remaining notes are on the crystal's structure and ground state.", "The magnetic order is undecided, since the lowest states are too close to rank with confidence. DFT often gives a metal weak moments that the real one lacks, so this one's may not be real."]}, "run_times": {"this_property": ["Our DFT code, r²SCAN single point with Bader charges (12 atoms, 784 k-points, spin-polarised): 51 s on 16 vCPUs (AMD EPYC)."]}}